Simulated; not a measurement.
{"title": "The resistivity that dilute N adds to LaSi2", "method": "Plane-wave PAW DFT in our DFT code, at 570 eV with a Fermi–Dirac smearing of 0.1 eV. In a small cell of 54 sites, r²SCAN relaxed each defect from one or more shaken starts with no symmetry, and the lowest end was searched for lower electronic and magnetic states in each functional but LAK, which is run without spin, and only where r²SCAN finds no moment. A moment that gains under 0.01 eV is dropped. That form, and up to two within 0.2 eV of it, were then relaxed with their symmetry held in a large cell of 216 sites at the crystal's own lattice, which chose between them. The resistivity is that of a lone defect in the infinite metal, to all orders in the large cell's self-consistent potential (on 3×3×3 k-points), and is averaged over its equivalent sites and orientations. One at.% is one defect for each 100 of the crystal's atoms. At the Si site, a separate search in that small cell began with the guest in holes beside the empty site, or in the place of an unlike neighbour that had moved onto it. A few of its lowest new ends were further starts, and were ranked in the large cell too. One is taken if it's lower by about 0.02 eV or more. PBEsol, RPBE and LAK take the same structure, scaled to their own volume of the crystal. It's the cold, dilute limit, with no phonons, clusters or Kondo effect, and with no spin–orbit coupling unless that is named.", "our tests": "In our r²SCAN tests on about ten symmetric defects in six good metals, a denser mesh or a smearing of 0.04 eV changed the resistivity by at most 2%, and a cell of half the size by at most 4% (or 5% for one very weak scatterer). On 28 impurities' places, about twice as many fresh starts of the same kinds found nothing lower by more than about 0.01 eV, but other kinds of start often did. The functionals' spread is no bound on the error. Every guest between the sites also had a separate search, which began with it in a host atom's place. That found a lower form for about one in twelve, all in compounds, and their records give that form or tell of it. About half of all the guests between the sites also had a wider search in VASP, which led to a form lower than ours for about 4% of them, so some of the rest probably have one too. Where H, B, C, N, O, F, P, S, Cl or Ar stands for a host atom, it was also searched from farther off that site. That found a lower form or pair at about one site in five, as their records say. Other guests had that search only in a few roomy hosts. About 600 of the searched sites also had a wider search in VASP, which led to a still lower form or pair at about 4% of them, so some of the rest probably have one too.", "lab check": "This method passed its lab check on elemental metals. The main method differed from the measured residual resistivities of 67 solutes and vacancies, in 12 elemental metals, by 30% on average, where our limit for passing is 35%. The 6 vacancies were off by a factor of 1.6 on average (5 too high), and the 12 solutes in cobalt by a factor of 1.6 on average (11 too low). The worst was a magnetic solute, too low by a factor of 4.9 in r²SCAN, but within a quarter in three other functionals. The main method differed from 6 less certain values, among them Ru's only two, by a factor of 2.3 on average. We found no measurement for Rh, Ir or a compound.", "host": {"formula": "LaSi2", "structure": "ThSi2 type", "space group": "I4_1/amd (141)", "a, b and c in r²SCAN, Å": [4.372, 4.372, 13.724]}, "defects": [{"defect": "N between the sites", "the added resistivity in the dilute limit, in µΩ·cm per at.%, as a mean over directions": {"r²SCAN": 17.8, "PBEsol": 16.8, "RPBE": 18.1, "LAK": 18.4}, "the methods' range, as % of their mean": 9, "that resistivity along each axis, in r²SCAN": {"a": 16.3, "c": 20.8}, "that resistivity from the small cell, in r²SCAN": {"relaxed": 17.4}, "the relaxed defect, in r²SCAN": {"nearest atoms' distances from it, Å (and those of their sites in the perfect crystal)": ["1 Si at 1.74 (1.63)"], "largest move of a host atom, Å": 0.26, "swelling of the crystal at a fixed number of sites, Å³, from the stress": 11.4, "Bader charge, e": -1.92, "host atoms' median Bader charges, e": {"La": 1.43, "Si": -0.72}}, "search": {"starts": 7, "of which ended in this form": 4, "next lowest ends, in r²SCAN": [{"eV higher, in the large cell": 0.01, "nearest atoms": {"Si": 2}, "shortest distance, Å": 1.75}, {"eV higher, in the small cell": 0.27, "nearest atoms": {"Si": 2}, "shortest distance, Å": 1.76}]}, "doubts": ["Some of these results are doubtful; see the notes after them."], "notes_on_the_results": {"doubts": ["Another form lies within 0.04 eV, and may be the real one."]}}, {"defect": "N bound to a vacancy on the La site", "the added resistivity in the dilute limit, in µΩ·cm per at.%, as a mean over directions": {"r²SCAN": 28.4, "PBEsol": 26.6, "RPBE": 29.1, "LAK": 29.0}, "the methods' range, as % of their mean": 9, "that resistivity along each axis, in r²SCAN": {"a": 28.0, "c": 29.4}, "that resistivity from the small cell, in r²SCAN": {"relaxed": 27.1, "with the host's atoms left on their sites": 28.2}, "the relaxed defect, in r²SCAN": {"nearest atoms' distances from it, Å (and those of their sites in the perfect crystal)": ["1 Si at 1.74 (1.42)", "1 Si at 1.74 (1.45)"], "largest move of a host atom, Å": 0.32, "distance from the site's middle, Å": 3.55, "swelling of the crystal at a fixed number of sites, Å³, from the stress": 5.5, "Bader charge, e": -2.25, "host atoms' median Bader charges, e": {"La": 1.43, "Si": -0.72}}, "search": {"starts": 9, "of which ended in this form": 2, "next lowest ends, in r²SCAN": [{"eV higher, in the large cell": 0.14, "nearest atoms": {"Si": 2}, "shortest distance, Å": 1.73}, {"eV higher, in the large cell": 0.25, "nearest atoms": {"Si": 2}, "shortest distance, Å": 1.7}, {"eV higher, in the small cell": 0.32, "nearest atoms": {"Si": 2}, "shortest distance, Å": 1.73}]}}, {"defect": "N in a hole 2.6 Å from a vacancy on the Si site", "the added resistivity in the dilute limit, in µΩ·cm per at.%, as a mean over directions": {"r²SCAN": 30.8, "PBEsol": 29.1, "RPBE": 31.5, "LAK": 31.4}, "the methods' range, as % of their mean": 8, "that resistivity along each axis, in r²SCAN": {"a": 30.5, "c": 31.4}, "that resistivity from the small cell, in r²SCAN": {"relaxed": 30.2, "with the host's atoms left on their sites": 29.2}, "the relaxed defect, in r²SCAN": {"nearest atoms' distances from it, Å (and those of their sites in the perfect crystal)": ["1 Si at 1.75 (1.77)"], "largest move of a host atom, Å": 0.15, "distance from the site's middle, Å": 2.61, "swelling of the crystal at a fixed number of sites, Å³, from the stress": 5.1, "Bader charge, e": -1.92, "host atoms' median Bader charges, e": {"La": 1.43, "Si": -0.72}}, "search": {"starts": 9, "of which ended in this form": 1, "next lowest ends, in r²SCAN": [{"eV higher, in the large cell": 0.35, "nearest atoms": {"Si": 1}, "shortest distance, Å": 1.73}, {"eV higher, in the small cell": 0.71, "nearest atoms": {"Si": 2}, "shortest distance, Å": 1.75}, {"eV higher, in the small cell": 0.75, "nearest atoms": {"Si": 2}, "shortest distance, Å": 1.72}]}}], "where it sits": {"about": "Each place's energy over the lowest one's, in eV, with any host atom that it replaces returned to the crystal. Vibrations are left out, and this doesn't say how much dissolves. The energies depend on the host's chemical potentials, and are given at the two outer bounds, where one of its own point defects costs nothing. A compound that forms a second phase first can stop an eV or more short of either. A functional is left out if those defects lack it, or if in it they would form by themselves. A place that is lowest at both bounds is lowest at any composition, and otherwise these don't settle it.", "at the bound that is rich in La": {"between the sites": {"r²SCAN": 0.54, "PBEsol": 0.47, "RPBE": 0.49}, "bound to a vacancy on the La site": {"r²SCAN": 2.74, "PBEsol": 3.45, "RPBE": 2.61}, "in a hole 2.6 Å from a vacancy on the Si site": {"r²SCAN": 0.0, "PBEsol": 0.0, "RPBE": 0.0}}, "at the bound that is rich in Si": {"between the sites": {"r²SCAN": 0.13, "PBEsol": 0.0, "RPBE": 0.13}, "bound to a vacancy on the La site": {"r²SCAN": 0.0, "PBEsol": 0.06, "RPBE": 0.0}, "in a hole 2.6 Å from a vacancy on the Si site": {"r²SCAN": 0.75, "PBEsol": 0.99, "RPBE": 0.75}}, "halfway between those": {"between the sites": {"r²SCAN": 0.0, "PBEsol": 0.0, "RPBE": 0.0}, "bound to a vacancy on the La site": {"r²SCAN": 1.04, "PBEsol": 1.52, "RPBE": 0.99}, "in a hole 2.6 Å from a vacancy on the Si site": {"r²SCAN": 0.04, "PBEsol": 0.26, "RPBE": 0.07}}}, "series": ["The resistivity of N between the sites in conductors for wiring", "The resistivity of foreign atoms between the sites of LaSi2", "The resistivity of N in place of an atom in conductors for wiring", "The resistivity of foreign atoms on the La site of LaSi2", "The resistivity of foreign atoms on the Si site of LaSi2"], "structures, in r²SCAN": {"crystal": {"primitive vectors, Å": [[0.0, -4.3717, 0.0], [-4.3717, 0.0, 0.0], [2.1859, -2.1859, -6.8622]], "atoms, Å": ["La -2.1859 -2.1859 0", "La 0 -2.1859 -3.4311", "Si -2.1859 -4.3717 -2.2624", "Si -2.1859 -2.1859 -5.6935", "Si -2.1859 -4.3717 -4.5998", "Si 0 -4.3717 -1.1687"], "supercell, in primitive vectors": [[3, -3, 0], [3, 3, 0], [2, 1, 2]]}, "N between the sites": {"place in the crystal, Å": [0.557, -2.186, -5.836], "nearest atoms, from there": ["N 0 0 0", "Si 1.735 0 0.094", "La -0.573 0 2.315", "La -0.535 2.112 -0.973", "La -0.535 -2.112 -0.973", "Si 1.789 0 -2.303", "Si -3.002 0 0.128", "Si 1.727 2.268 1.289", "Si 1.727 -2.268 1.289", "Si -0.511 0 -3.326", "Si -2.757 0 -2.203", "Si -2.765 -2.157 1.237", "Si -2.765 2.157 1.237", "La 3.807 0 2.408", "La 3.833 -2.182 -1.03", "La 3.833 2.182 -1.03", "Si 1.656 2.198 3.606", "Si 1.656 -2.198 3.606", "Si 1.653 -4.405 0.141", "Si 1.653 4.405 0.141", "Si -2.75 -2.184 3.576", "Si -2.75 2.184 3.576", "La -0.552 -4.372 2.403", "La -0.552 4.372 2.403", "Si 3.883 0 -3.359"]}, "N bound to a vacancy on the La site": {"place in the crystal, Å": [-2.186, -2.186, 0.0], "nearest atoms, from there": ["Si 0.005 -2.115 -2.249", "Si 1.956 -0.174 2.41", "Si -2.143 -0.001 2.255", "Si 0.004 2.152 -2.284", "Si 1.953 2.316 0.986", "Si 2.156 -2.152 -1.156", "Si -2.152 -2.172 -1.157", "Si -2.152 2.189 -1.164", "Si -2.187 -2.157 1.164", "Si -2.206 2.157 1.162", "Si 2.242 -2.211 1.176", "Si 2.203 2.283 -1.309", "N 2.937 1.06 1.679", "La -2.155 0.007 -3.395", "La 2.169 0.017 -3.407", "La -0.047 2.162 3.418", "La -0.04 -2.19 3.412", "La 0.003 -4.374 0.002", "La 4.376 0.042 -0.012", "La -4.383 0.002 0.005", "La -0.04 4.411 -0.021", "Si 0.007 -2.204 -4.574", "Si -2.213 -0.006 4.582", "Si -0.004 2.223 -4.604", "Si 2.244 -0.052 4.712", "Si -4.332 -2.187 -2.244"]}, "N in a hole 2.6 Å from a vacancy on the Si site": {"place of the site that lost its atom, Å": [-2.186, -4.372, -2.262], "nearest atoms, from there": ["Si 0 0.057 -2.351", "Si 2.171 0.045 1.144", "Si -2.171 0.045 1.144", "N 0 -2.61 -0.127", "La 0 -2.125 2.191", "La 0 2.158 2.285", "La 2.116 -2.15 -1.119", "La -2.116 -2.15 -1.119", "La 2.196 2.168 -1.185", "La -2.196 2.168 -1.185", "Si 0 2.129 -3.493", "Si 0 -2.122 -3.509", "Si 2.22 0.004 3.473", "Si -2.22 0.004 3.473", "Si 0 4.288 -0.015", "Si -4.339 0.005 0.013", "Si 4.339 0.005 0.013", "Si 0 -4.356 -0.062", "Si 0 4.316 -2.364", "Si -4.365 0 -2.329", "Si 4.365 0 -2.329", "Si -2.182 4.355 1.094", "Si 2.182 4.355 1.094", "Si 0 -4.445 -2.463", "Si 2.264 -4.424 1.144", "Si -2.264 -4.424 1.144"]}}, "run_times": ["r²SCAN relaxation of the perfect crystal in our DFT code (6 atoms): 27 s on 8 vCPUs (Intel Xeon).", "r²SCAN relaxations from several starts, without symmetry, in our DFT code, 4 runs (54 to 55 atoms): 239 to 2,894 s each on 16 vCPUs (AMD EPYC, Intel Xeon, Intel Xeon 6975P-C).", "r²SCAN relaxation in our DFT code, 4 runs (216 to 217 atoms): 263 to 422 s each on 16 vCPUs (AMD EPYC, Intel Xeon, Intel Xeon 6975P-C).", "r²SCAN search for lower electronic states in our DFT code, 3 runs (54 to 55 atoms): 151 to 469 s each on 16 vCPUs (AMD EPYC, AMD EPYC 9755, Intel Xeon 6975P-C).", "PBEsol stresses of the perfect crystal, for its volume, in our DFT code (6 atoms): 59 s on 8 vCPUs (AMD EPYC).", "PBEsol search for lower electronic states in our DFT code, 3 runs (54 to 55 atoms): 116 to 271 s each on 16 vCPUs (AMD EPYC, Intel Xeon).", "RPBE stresses of the perfect crystal, for its volume, in our DFT code (6 atoms): 58 s on 8 vCPUs (AMD EPYC).", "RPBE search for lower electronic states in our DFT code, 3 runs (54 to 55 atoms): 96 to 274 s each on 16 vCPUs (AMD EPYC, Intel Xeon, Intel Xeon 6975P-C).", "r²SCAN residual resistivity in our DFT code, in which at least one calculation stopped for want of memory, 3 runs: 83 to 175 s each on 16 vCPUs (AMD EPYC, Intel Xeon, Intel Xeon 6975P-C).", "r²SCAN residual resistivity in our DFT code, 3 runs (216 to 217 atoms): 43 to 66 s each on one H100.", "PBEsol residual resistivity in our DFT code, in which at least one calculation stopped for want of memory, 3 runs: 91 to 211 s each on 16 vCPUs (AMD EPYC, Intel Xeon Platinum 8488C).", "PBEsol residual resistivity in our DFT code, 3 runs (216 to 217 atoms): 33 to 53 s each on one H100.", "RPBE residual resistivity in our DFT code, in which at least one calculation stopped for want of memory, 3 runs: 123 to 156 s each on 16 vCPUs (AMD EPYC, AMD EPYC 9755, Intel Xeon 6975P-C).", "RPBE residual resistivity in our DFT code, 3 runs (216 to 217 atoms): 34 to 50 s each on one H100.", "LAK stresses of the perfect crystal, for its volume, in our DFT code (6 atoms): 75 s on 8 vCPUs (AMD EPYC).", "LAK residual resistivity in our DFT code, in which at least one calculation stopped for want of memory, 3 runs: 87 to 194 s each on 16 vCPUs (AMD EPYC, Intel Xeon).", "LAK residual resistivity in our DFT code, 3 runs (216 to 217 atoms): 49 to 71 s each on one H100.", "r²SCAN residual resistivity in our DFT code, 5 runs (54 to 55 atoms): 103 to 256 s each on 16 vCPUs (AMD EPYC, Intel Xeon Platinum 8488C).", "r²SCAN single point on the perfect supercell in our DFT code, 2 runs (54 to 216 atoms): 20 to 110 s each on 16 vCPUs (AMD EPYC).", "PBEsol single point on the perfect supercell in our DFT code (216 atoms): 99 s on 16 vCPUs (AMD EPYC).", "RPBE single point on the perfect supercell in our DFT code (216 atoms): 96 s on 16 vCPUs (AMD EPYC).", "r²SCAN stresses of the perfect crystal, for its volume, in our DFT code (6 atoms): 72 s on 8 vCPUs (AMD EPYC).", "r²SCAN relaxation in our DFT code, in which at least one calculation stopped for want of memory, 3 runs: 640 to 1,049 s each on 16 vCPUs (AMD EPYC, Intel Xeon).", "r²SCAN relaxation in our DFT code, 2 runs (216 atoms): 25 to 38 s each on one H100.", "r²SCAN relaxation in our DFT code (216 atoms): 297 s on 32 vCPUs (AMD EPYC)."]}